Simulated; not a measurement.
{"formula": "Ti4SnC2Te", "space_group": "P-6m2", "property": "Mössbauer parameters", "of": {"nucleus": "119Sn"}, "method": {"name": "r²SCAN", "program": "dft", "known_error": "In our tests its isomer shifts missed 27 measured ones by 0.12 mm/s on average, and its splittings were typically a quarter off, and too large for tin(II)."}, "notes": ["The parameters are for atoms at rest. Velocities are for the γ ray of 23.87 keV. The splitting has the sign of eQVzz, for the excited level's tabulated quadrupole moment Q of −132 mb (Stone, IAEA, INDC(NDS)-0833, 2021).", "The isomer shift is against CaSnO₃ or SnO₂, from the density at the nucleus by a straight line that is fitted to the measured shifts of 27 sites. How well it ranks similar crystals hasn't been tested.", "Spin–orbit coupling is left out, which can move the gradients at and beside Sn and Te. In our tests it moved some heavy elements' by next to nothing, and Bi's in Bi₂Se₃ by over half."], "structure": {"cell": {"a": 3.26, "c": 13.072}, "sites": [["Ti", "2g", 0, 0, 0.3407], ["Ti", "2h", "1/3", "2/3", 0.1764], ["Sn", "1a", 0, 0, 0], ["C", "2i", "2/3", "1/3", 0.258], ["Te", "1d", "1/3", "2/3", 0.5]], "relaxed_in": "r²SCAN", "starting_structure": "a calculated one from the Open Quantum Materials Database"}, "values": {"sites": {"Sn": {"isomer_shift_mm_per_s": 2.08, "quadrupole_splitting_mm_per_s": 2.59, "Vzz_1e21_V_per_m2": -31.3, "asymmetry": 0, "Vzz_axis": "along c"}}}, "ground_state": {"method": "r²SCAN", "program": "dft", "energy_above_hull_meV_per_atom": 82, "magnetic_order": "none"}, "notes_on_the_results": {"notes": ["By Löwdin's projections, Sn's valence shell holds 1.49 s and 2.92 p electrons, of which the p orbital along the axis of Vzz holds 1.26 electrons, and the two across it 0.83 each on average. These counts move charge from anions to cations, so they compare only between sites with like neighbours, and to about 0.03 electron. In our tests such counts followed large changes of a gradient, but not always those of about 10%. In a few test crystals an s electron was worth about +3.6 mm/s of shift, and a p electron −0.4."]}, "run_times": {"this_property": ["r²SCAN single point with electric field gradients (8 atoms, 4,375 k-points): 12 s on 16 vCPUs (AMD EPYC).", "r²SCAN single point with electric field gradients (8 atoms, 1,815 k-points): 34 s on 4 vCPUs (Intel Xeon).", "r²SCAN single point (8 atoms, 900 k-points): 26 s on 4 vCPUs (Intel Xeon).", "Together these used 7.2 vCPU-minutes."]}}